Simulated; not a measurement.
{"formula": "LaVO4", "space_group": "I4_1/a", "property": "infrared spectrum", "method": {"name": "r²SCAN, from the harmonic vibrations at Γ and the Born charges", "program": "dft", "known_error": "In our tests of r²SCAN on 200 measured infrared and Raman lines of 41 crystals, half of the frequencies were within 1.6% and nine in ten within 7%, soft ones worst, but no intensity was compared with a measurement."}, "notes": ["By symmetry, the optical modes are 3Ag + 5Bg + 5Eg, seen in Raman spectra alone; 4Au + 4Eu, seen in infrared spectra alone; and 3Bu, seen in neither.", "Only a few kinds of bond are examined in naming a mode's motion, so it may also stretch others.", "The lines are at their harmonic, transverse frequencies. Stability away from Γ wasn't calculated. Intensities are areas, averaged over directions and for a mole of the formula as it's written. A relative one has the largest as 100, and is null where symmetry forbids the line. Brackets give the direction of the field that is absorbed. Only the main shares of the kinetic energy are given.", "The remaining notes are on the crystal's structure and ground state.", "In our tests on thirteen oxides of pentavalent V, the gap in r²SCAN was from 13% narrower than the measured one to 30% wider, and more often wider."], "caution": "The crystal's structure or ground state is in some doubt; see the notes after the results.", "values": {"infrared_active_lines": 8, "strongest_line_cm-1": 754, "its_intensity_km_per_mol": 3510, "total_intensity_km_per_mol": 6527, "highest_polar_longitudinal_frequency_cm-1": 913, "lines": [{"frequency_cm-1": 106, "symmetry": "Eg", "relative_intensity": null, "raman_active": true, "kinetic_energy": "La 86%"}, {"frequency_cm-1": 126, "symmetry": "Eu (⊥ c)", "relative_intensity": 11, "raman_active": false, "kinetic_energy": "O 73%, La 23%"}, {"frequency_cm-1": 136, "symmetry": "Bg", "relative_intensity": null, "raman_active": true, "kinetic_energy": "La 47%, V 34%, O 19%"}, {"frequency_cm-1": 159, "symmetry": "Eg", "relative_intensity": null, "raman_active": true, "kinetic_energy": "O 62%, V 27%", "motion": "shifts VO₄ groups"}, {"frequency_cm-1": 165, "symmetry": "Au (∥ c)", "relative_intensity": 9, "raman_active": false, "kinetic_energy": "La 44%, V 30%, O 26%", "motion": "stretches La–O"}, {"frequency_cm-1": 170, "symmetry": "Bg", "relative_intensity": null, "raman_active": true, "kinetic_energy": "La 52%, V 24%, O 24%"}, {"frequency_cm-1": 197, "symmetry": "Eu (⊥ c)", "relative_intensity": 17, "raman_active": false, "kinetic_energy": "O 61%, La 22%, V 17%", "motion": "stretches La–O"}, {"frequency_cm-1": 203, "symmetry": "Ag", "relative_intensity": null, "raman_active": true, "kinetic_energy": "O 100%", "motion": "turns VO₄ groups"}, {"frequency_cm-1": 266, "symmetry": "Eg", "relative_intensity": null, "raman_active": true, "kinetic_energy": "O 76%, V 22%", "motion": "turns VO₄ groups"}, {"frequency_cm-1": 279, "symmetry": "Bu", "relative_intensity": null, "raman_active": false, "kinetic_energy": "O 100%", "motion": "turns VO₄ groups"}, {"frequency_cm-1": 294, "symmetry": "Au (∥ c)", "relative_intensity": 3, "raman_active": false, "kinetic_energy": "O 83%, V 16%", "motion": "bends VO₄ groups"}, {"frequency_cm-1": 338, "symmetry": "Ag", "relative_intensity": null, "raman_active": true, "kinetic_energy": "O 100%", "motion": "bends VO₄ groups"}, {"frequency_cm-1": 348, "symmetry": "Bg", "relative_intensity": null, "raman_active": true, "kinetic_energy": "O 99%", "motion": "bends VO₄ groups"}, {"frequency_cm-1": 356, "symmetry": "Eu (⊥ c)", "relative_intensity": 3, "raman_active": false, "kinetic_energy": "O 80%, V 20%", "motion": "bends VO₄ groups"}, {"frequency_cm-1": 386, "symmetry": "Bg", "relative_intensity": null, "raman_active": true, "kinetic_energy": "O 94%", "motion": "bends VO₄ groups"}, {"frequency_cm-1": 404, "symmetry": "Eg", "relative_intensity": null, "raman_active": true, "kinetic_energy": "O 89%", "motion": "bends VO₄ groups"}, {"frequency_cm-1": 429, "symmetry": "Au (∥ c)", "relative_intensity": 2, "raman_active": false, "kinetic_energy": "O 98%", "motion": "bends VO₄ groups"}, {"frequency_cm-1": 451, "symmetry": "Bu", "relative_intensity": null, "raman_active": false, "kinetic_energy": "O 100%", "motion": "bends VO₄ groups"}, {"frequency_cm-1": 744, "symmetry": "Au (∥ c)", "relative_intensity": 40, "raman_active": false, "kinetic_energy": "O 68%, V 32%", "motion": "stretches V–O antisymmetrically"}, {"frequency_cm-1": 744, "symmetry": "Eg", "relative_intensity": null, "raman_active": true, "kinetic_energy": "O 63%, V 37%", "motion": "stretches V–O antisymmetrically"}, {"frequency_cm-1": 754, "symmetry": "Eu (⊥ c)", "relative_intensity": 100, "raman_active": false, "kinetic_energy": "O 61%, V 39%", "motion": "stretches V–O antisymmetrically"}, {"frequency_cm-1": 807, "symmetry": "Bg", "relative_intensity": null, "raman_active": true, "kinetic_energy": "O 64%, V 35%", "motion": "stretches V–O antisymmetrically"}, {"frequency_cm-1": 839, "symmetry": "Bu", "relative_intensity": null, "raman_active": false, "kinetic_energy": "O 100%", "motion": "stretches V–O symmetrically"}, {"frequency_cm-1": 851, "symmetry": "Ag", "relative_intensity": null, "raman_active": true, "kinetic_energy": "O 100%", "motion": "stretches V–O symmetrically"}]}, "structure": {"origin_choice": 2, "cell": {"a": 5.199, "c": 11.951}, "sites": [["La", "4a", 0, 0.25, 0.125], ["V", "4b", 0, 0.25, 0.625], ["O", "16f", 0.1269, 0.0022, 0.7025]], "relaxed_in": "r²SCAN", "starting_structure": "a guess, made by putting other elements into a known structure and scaling its cell"}, "ground_state": {"method": "r²SCAN", "program": "dft", "energy_above_hull_meV_per_atom": 18, "magnetic_order": "none"}, "notes_on_the_results": {"notes": ["The Born charges, as means over directions and each element's atoms, are 4.81 for La, 4.24 for V and −2.26 for O. A line's dipole needn't follow from the mean Born charges, since their principal values run from −4.08 to −1.01 for O.", "The remaining notes are on the crystal's structure and ground state.", "The crystal's relaxation began in space group C2/c with 12 atoms in the primitive cell, and ended within 0.03 Å of the higher symmetry of space group I4_1/a.", "The crystal lies 18 meV per atom above another structure of this formula, one from the Materials Project in space group I4_1/amd.", "Another structure of this formula, a measured one (COD 2300278) in space group P2_1/c, lies 8 meV per atom below the crystal."]}, "run_times": {"this_property": ["r²SCAN DFPT Γ-point phonons, permittivity and Born charges with their ground state (12 atoms, 75 k-points, further k-points of its own for the field's response): 15 s on 16 vCPUs (AMD EPYC)."]}}